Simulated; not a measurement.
{"material": "amorphous Al₀.₈Zr₀.₂O₁.₆ on Si", "family": "amorphous insulators on silicon, germanium and other cubic channels", "design": {"channel": "Si", "host": "Al", "guest": "Zr", "share": 0.2, "nitrogen": 0}, "what": "one periodic stack of amorphous Al₀.₈Zr₀.₂O₁.₆ and Si(001), with two interfaces", "formula": "Al40Zr10O96Si88", "method": "A stack is periodic, with two abrupt interfaces on Si(001), and has no native oxide, interlayer, hydrogen or fixed charge. The insulator has just enough extra anions to take the electrons of the faces' cut bonds. The insulator was melted and quenched between the faces by the learned potential PET-MAD, with every mass set to 25 u, under restraints that keep the channel whole, its back bonds free of anions, the anions apart and the film unpolarised. Then r²SCAN relaxed it for up to about eight steps at one k-point, with the channel's inner planes held, and lined up the two sides by the potentials at their atoms. The insulator's edges are medians over 6 cells of the glass alone, which PET-MAD quenched and r²SCAN relaxed. They are from PBE0 with 1/ε∞ of exact exchange, in one snapshot of PET-MAD's zero-point and 300 K vibrations. The channel's edges are HSE06's at r²SCAN's lattice, with the valence edge raised as spin–orbit coupling raises r²SCAN's. The code is our DFT code, but for the channel's lattice and spin–orbit shift and the glass's ε∞, which are VASP's.", "check_against_measurements": {"summary": "This method failed its check, against internal photoemission from one group on 12 channels and photoemission from seven groups on silicon. Between channels, a change in the insulator's conduction edge over the channel's valence edge was 0.68 eV off (root mean square), where 0.5 was allowed and predicting no change gives 0.70. A change of insulator was 0.69 eV off for electrons, against 0.64, and 0.87 for holes, against 0.92. Without silica, both were about twice as far off as predicting no change. Against internal photoemission, the conduction edges of insulators other than silica lay 0.5 eV too low on silicon, on average, and 0.5 eV too high on germanium. Barriers for holes were 0.7 eV too high on average, and Al₂O₃'s and HfO₂'s on silicon 0.9 to 2.3 eV too high. Nine of the alloy channels weren't compared, SiGe among them. The channel's gap, which the barrier for electrons subtracts, is unchecked, as are the density, the permittivity and the bonds.", "properties": {}}, "caveats": ["The potential feels no long-range field, and it sets where the ions near the interface end up, and so the interface's dipole. Melting eight pairs again in r²SCAN moved their mean barriers by up to 0.7 eV, and the standard errors leave that out.", "A stack has a gap if r²SCAN gives it over 0.3 eV at its one k-point. The others are averaged in, and the mean is unsound if they are the majority.", "By our own rule, a cell is partly crystallised if its cations' strongest Bragg peak is over half a perfect crystal's. Glassy ones have 0.15 to 0.4 of it, and some lie between.", "The hybrid's gaps of these glasses can miss those of real films by about 2 eV either way. Silica's is 9.9 eV against a measured 8.9 (Afanas'ev and Stesmans, 2000)."], "why_null": "On silicon, melts by this potential put the conduction edges of Al₂O₃, AlN and ZrO₂ 0.9 to 1.7 eV below those from internal photoemission, so such melts' barriers are left null where the cations are mostly Al or mostly Zr.", "against_photoemission": "This very pair wasn't compared. In the check's Al₂O₃ on Si, the insulator's conduction edge over the channel's valence edge is 1.37 eV below the median of 4 series of measurements (whose values span 0.6 eV), and the barrier for holes is 1.87 eV above the median of 6 series of measurements (whose values span 1.0 eV). This design may miss by another amount.", "this_stack": {"electron_barrier_ev": null, "hole_barrier_ev": null, "r2scan_gap_at_one_k_point_ev": 0.69}, "mean_of_all_stacks": {"electron_barrier_ev": null, "hole_barrier_ev": null, "percent_with_a_gap": 100.0}, "partly_crystallised": false, "strongest_bragg_peak_of_the_cations": 0.308, "mean_atom_of_the_channel_faces": {"bonds_to_insulator_anions": 2.0, "bonds_to_insulator_cations": 0.062, "bonds_along_the_face": 0.0, "share_with_under_four_bonds": 0.0}, "largest_force_left_ev_angstrom": 0.036, "quench_ps": 13.8, "structure_from_learned_potential": {"lattice_angstrom": [[10.88, 0.0, 0.0], [0.0, 10.88, 0.0], [0.0, 0.0, 30.92]], "sites_fractional": [["Si", 0.9994, 0.9935, 0.432], ["Si", 0.2056, 0.2002, 0.4454], ["Si", 0.02, 0.5313, 0.4355], ["Si", 0.2482, 0.7132, 0.4398], ["Si", 0.52, 0.0278, 0.4438], ["Si", 0.7372, 0.2294, 0.4464], ["Si", 0.5061, 0.5024, 0.4326], ["Si", 0.791, 0.7933, 0.45], ["Si", 0.1226, 0.3669, 0.4002], ["Si", 0.3714, 0.1253, 0.399], ["Si", 0.1374, 0.8655, 0.3968], ["Si", 0.3762, 0.6184, 0.3888], ["Si", 0.6304, 0.3637, 0.3968], ["Si", 0.8687, 0.1257, 0.3954], ["Si", 0.6317, 0.88, 0.4023], ["Si", 0.8715, 0.6404, 0.398], ["Si", 0.9969, 0.2515, 0.3528], ["Si", 0.2542, 0.9984, 0.3528], ["Si", 0.0032, 0.7509, 0.3519], ["Si", 0.2442, 0.4904, 0.3513], ["Si", 0.4967, 0.2485, 0.3528], ["Si", 0.7467, 0.9983, 0.3523], ["Si", 0.5055, 0.7568, 0.3533], ["Si", 0.7511, 0.5009, 0.3542], ["Si", 0.125, 0.125, 0.3079], ["Si", 0.375, 0.375, 0.3079], ["Si", 0.125, 0.625, 0.3079], ["Si", 0.375, 0.875, 0.3079], ["Si", 0.625, 0.125, 0.3079], ["Si", 0.875, 0.375, 0.3079], ["Si", 0.625, 0.625, 0.3079], ["Si", 0.875, 0.875, 0.3079], ["Si", 0.0, 0.0, 0.2639], ["Si", 0.25, 0.25, 0.2639], ["Si", 0.0, 0.5, 0.2639], ["Si", 0.25, 0.75, 0.2639], ["Si", 0.5, 0.0, 0.2639], ["Si", 0.75, 0.25, 0.2639], ["Si", 0.5, 0.5, 0.2639], ["Si", 0.75, 0.75, 0.2639], ["Si", 0.125, 0.375, 0.2199], ["Si", 0.375, 0.125, 0.2199], ["Si", 0.125, 0.875, 0.2199], ["Si", 0.375, 0.625, 0.2199], ["Si", 0.625, 0.375, 0.2199], ["Si", 0.875, 0.125, 0.2199], ["Si", 0.625, 0.875, 0.2199], ["Si", 0.875, 0.625, 0.2199], ["Si", 0.0, 0.25, 0.1759], ["Si", 0.25, 0.0, 0.1759], ["Si", 0.0, 0.75, 0.1759], ["Si", 0.25, 0.5, 0.1759], ["Si", 0.5, 0.25, 0.1759], ["Si", 0.75, 0.0, 0.1759], ["Si", 0.5, 0.75, 0.1759], ["Si", 0.75, 0.5, 0.1759], ["Si", 0.125, 0.125, 0.1319], ["Si", 0.375, 0.375, 0.1319], ["Si", 0.125, 0.625, 0.1319], ["Si", 0.375, 0.875, 0.1319], ["Si", 0.625, 0.125, 0.1319], ["Si", 0.875, 0.375, 0.1319], ["Si", 0.625, 0.625, 0.1319], ["Si", 0.875, 0.875, 0.1319], ["Si", 0.0002, 0.9984, 0.0878], ["Si", 0.2514, 0.2537, 0.0862], ["Si", 0.9989, 0.4998, 0.0849], ["Si", 0.2516, 0.7491, 0.0874], ["Si", 0.4948, 0.0057, 0.0882], ["Si", 0.756, 0.2488, 0.0881], ["Si", 0.4973, 0.4996, 0.0877], ["Si", 0.7534, 0.7502, 0.0872], ["Si", 0.126, 0.373, 0.0397], ["Si", 0.3812, 0.1354, 0.0411], ["Si", 0.1306, 0.8792, 0.0441], ["Si", 0.3714, 0.6214, 0.0417], ["Si", 0.6317, 0.378, 0.0466], ["Si", 0.8808, 0.1247, 0.0427], ["Si", 0.6253, 0.8828, 0.0475], ["Si", 0.8794, 0.6323, 0.0393], ["Si", 0.027, 0.2207, 0.9964], ["Si", 0.2397, 0.0204, 0.0002], ["Si", 0.0298, 0.7418, 0.9968], ["Si", 0.2265, 0.5192, 0.994], ["Si", 0.5365, 0.2398, 0.9986], ["Si", 0.7305, 0.0208, 0.0021], ["Si", 0.5194, 0.7403, 0.0057], ["Si", 0.7242, 0.5259, 0.001], ["O", 0.4009, 0.3545, 0.5651], ["Al", 0.7993, 0.3923, 0.8523], ["Al", 0.7809, 0.6326, 0.7783], ["O", 0.2747, 0.3273, 0.7758], ["Al", 0.0786, 0.5717, 0.5236], ["Al", 0.9866, 0.275, 0.8963], ["Al", 0.2633, 0.4309, 0.5745], ["O", 0.6444, 0.743, 0.6094], ["O", 0.4398, 0.7195, 0.7634], ["O", 0.8128, 0.2946, 0.4861], ["O", 0.971, 0.2659, 0.9513], ["O", 0.302, 0.9585, 0.9584], ["Zr", 0.5851, 0.4056, 0.5731], ["O", 0.2596, 0.0937, 0.6461], ["O", 0.9027, 0.8977, 0.4582], ["O", 0.4096, 0.4556, 0.4691], ["Al", 0.2851, 0.2271, 0.5459], ["O", 0.113, 0.791, 0.7187], ["Al", 0.5923, 0.4298, 0.9279], ["O", 0.2368, 0.5138, 0.622], ["O", 0.2284, 0.1192, 0.817], ["Al", 0.4141, 0.9177, 0.921], ["Al", 0.9535, 0.3872, 0.7243], ["Al", 0.3772, 0.5737, 0.5059], ["O", 0.8812, 0.6412, 0.7321], ["O", 0.1705, 0.4446, 0.8393], ["Al", 0.7079, 0.1574, 0.6399], ["Al", 0.5984, 0.6419, 0.65], ["Al", 0.4733, 0.5585, 0.7799], ["Zr", 0.3712, 0.4633, 0.667], ["O", 0.583, 0.2623, 0.7373], ["O", 0.1254, 0.6275, 0.4589], ["O", 0.2131, 0.6184, 0.7519], ["O", 0.4722, 0.9068, 0.6385], ["O", 0.8327, 0.5402, 0.8217], ["O", 0.968, 0.5014, 0.4856], ["Al", 0.5252, 0.1197, 0.5754], ["O", 0.6572, 0.7456, 0.6978], ["O", 0.0779, 0.6764, 0.5672], ["O", 0.5099, 0.3139, 0.9541], ["O", 0.7491, 0.57, 0.6563], ["O", 0.3707, 0.3387, 0.8623], ["Al", 0.6682, 0.3881, 0.7631], ["Zr", 0.3035, 0.5203, 0.8827], ["O", 0.1266, 0.6293, 0.9899], ["O", 0.2726, 0.8678, 0.5543], ["O", 0.7827, 0.994, 0.8466], ["O", 0.1762, 0.2992, 0.5791], ["O", 0.0383, 0.4832, 0.7607], ["Al", 0.0443, 0.6605, 0.7472], ["O", 0.7813, 0.948, 0.96], ["O", 0.3647, 0.0341, 0.8801], ["O", 0.0303, 0.8957, 0.6139], ["Zr", 0.0438, 0.5199, 0.6197], ["Al", 0.6711, 0.1284, 0.7339], ["Al", 0.2056, 0.0676, 0.8719], ["O", 0.2138, 0.7788, 0.6377], ["O", 0.0018, 0.0732, 0.6772], ["O", 0.6437, 0.3852, 0.8755], ["O", 0.7296, 0.3143, 0.6265], ["O", 0.583, 0.1578, 0.8358], ["O", 0.7307, 0.4663, 0.9531], ["O", 0.746, 0.7959, 0.783], ["Al", 0.526, 0.3122, 0.845], ["Al", 0.5084, 0.0197, 0.8519], ["Al", 0.8239, 0.7022, 0.6823], ["O", 0.6306, 0.1255, 0.9868], ["Al", 0.3874, 0.784, 0.8229], ["O", 0.0969, 0.0943, 0.4546], ["O", 0.5122, 0.5782, 0.5391], ["O", 0.6066, 0.5912, 0.4558], ["O", 0.9527, 0.4098, 0.6647], ["Al", 0.9256, 0.1001, 0.7299], ["O", 0.8922, 0.8517, 0.6794], ["O", 0.0166, 0.9983, 0.7717], ["O", 0.5464, 0.1313, 0.6338], ["O", 0.2442, 0.0798, 0.7304], ["O", 0.1889, 0.3971, 0.695], ["O", 0.2566, 0.4848, 0.9436], ["O", 0.1341, 0.2204, 0.8785], ["Zr", 0.5801, 0.8373, 0.7483], ["O", 0.3344, 0.7149, 0.4825], ["O", 0.7494, 0.3123, 0.8039], ["O", 0.3783, 0.2601, 0.6935], ["O", 0.8544, 0.227, 0.8663], ["O", 0.7517, 0.7392, 0.4972], ["O", 0.1335, 0.1183, 0.9841], ["O", 0.4408, 0.9681, 0.4822], ["Al", 0.9102, 0.9734, 0.6422], ["O", 0.6389, 0.5567, 0.7669], ["Al", 0.7595, 0.1524, 0.8269], ["O", 0.4821, 0.5448, 0.9117], ["O", 0.3975, 0.7835, 0.8824], ["O", 0.5046, 0.9022, 0.8117], ["Al", 0.6513, 0.6164, 0.509], ["O", 0.2581, 0.8609, 0.7919], ["O", 0.4336, 0.6499, 0.6645], ["O", 0.4068, 0.4795, 0.7316], ["O", 0.5093, 0.3905, 0.7947], ["O", 0.3736, 0.1017, 0.5574], ["O", 0.9461, 0.4297, 0.8792], ["O", 0.5535, 0.963, 0.5611], ["Al", 0.397, 0.9482, 0.5356], ["Zr", 0.4079, 0.0537, 0.6779], ["Al", 0.1854, 0.0095, 0.7781], ["O", 0.132, 0.6593, 0.8796], ["O", 0.6211, 0.6354, 0.9928], ["Al", 0.4234, 0.315, 0.7473], ["O", 0.0098, 0.24, 0.7345], ["O", 0.0009, 0.7191, 0.7988], ["O", 0.6699, 0.7255, 0.8951], ["O", 0.9867, 0.657, 0.6551], ["Al", 0.2707, 0.7727, 0.7428], ["O", 0.7891, 0.3939, 0.7224], ["O", 0.6133, 0.2373, 0.5556], ["O", 0.1155, 0.9392, 0.8754], ["Al", 0.0582, 0.8034, 0.8965], ["O", 0.3913, 0.6087, 0.8281], ["O", 0.0045, 0.7968, 0.9493], ["O", 0.5339, 0.4706, 0.634], ["O", 0.7583, 0.0065, 0.6196], ["Zr", 0.1665, 0.1939, 0.6888], ["O", 0.4831, 0.7912, 0.9566], ["O", 0.6283, 0.1281, 0.4599], ["Al", 0.6176, 0.8972, 0.6079], ["Al", 0.5208, 0.7, 0.9097], ["Al", 0.8641, 0.4156, 0.5191], ["Al", 0.2318, 0.2859, 0.8322], ["Zr", 0.9003, 0.8865, 0.8096], ["O", 0.5717, 0.96, 0.9003], ["O", 0.7771, 0.1382, 0.6918], ["Zr", 0.0228, 0.5595, 0.84], ["O", 0.9097, 0.8064, 0.8694], ["O", 0.5635, 0.0115, 0.7256], ["O", 0.2512, 0.2392, 0.4923], ["Zr", 0.7494, 0.8834, 0.9017], ["O", 0.7286, 0.4899, 0.5364], ["O", 0.3586, 0.8677, 0.7065], ["O", 0.7922, 0.089, 0.7707], ["Al", 0.2034, 0.4556, 0.7492], ["Al", 0.7866, 0.4166, 0.6646], ["Al", 0.3658, 0.7934, 0.6552], ["O", 0.2349, 0.5226, 0.5299], ["Al", 0.0621, 0.8039, 0.6643], ["Al", 0.1525, 0.815, 0.5844], ["O", 0.9752, 0.4628, 0.5619]]}, "structure_after_r2scan": {"lattice_angstrom": [[10.88, 0.0, 0.0], [0.0, 10.88, 0.0], [0.0, 0.0, 30.92]], "sites_fractional": [["Si", 0.0003, 0.9941, 0.4316], ["Si", 0.2029, 0.2017, 0.4459], ["Si", 0.0164, 0.5248, 0.4364], ["Si", 0.2515, 0.7194, 0.4344], ["Si", 0.5232, 0.0336, 0.4433], ["Si", 0.7406, 0.2327, 0.4453], ["Si", 0.5051, 0.503, 0.4312], ["Si", 0.7924, 0.7958, 0.449], ["Si", 0.1211, 0.3644, 0.4005], ["Si", 0.3706, 0.1283, 0.4], ["Si", 0.1369, 0.8692, 0.3951], ["Si", 0.3788, 0.6179, 0.3864], ["Si", 0.6313, 0.3648, 0.3969], ["Si", 0.8698, 0.126, 0.3953], ["Si", 0.6326, 0.8824, 0.4029], ["Si", 0.8706, 0.6386, 0.3991], ["Si", 0.9965, 0.2507, 0.3522], ["Si", 0.256, 0.0013, 0.3523], ["Si", 0.0029, 0.7493, 0.3519], ["Si", 0.2429, 0.4897, 0.3509], ["Si", 0.4969, 0.2493, 0.3528], ["Si", 0.7471, 0.999, 0.3521], ["Si", 0.508, 0.7589, 0.3526], ["Si", 0.7509, 0.5014, 0.3539], ["Si", 0.125, 0.125, 0.3079], ["Si", 0.375, 0.375, 0.3079], ["Si", 0.125, 0.625, 0.3079], ["Si", 0.375, 0.875, 0.3079], ["Si", 0.625, 0.125, 0.3079], ["Si", 0.875, 0.375, 0.3079], ["Si", 0.625, 0.625, 0.3079], ["Si", 0.875, 0.875, 0.3079], ["Si", 0.0, 0.0, 0.2639], ["Si", 0.25, 0.25, 0.2639], ["Si", 0.0, 0.5, 0.2639], ["Si", 0.25, 0.75, 0.2639], ["Si", 0.5, 0.0, 0.2639], ["Si", 0.75, 0.25, 0.2639], ["Si", 0.5, 0.5, 0.2639], ["Si", 0.75, 0.75, 0.2639], ["Si", 0.125, 0.375, 0.2199], ["Si", 0.375, 0.125, 0.2199], ["Si", 0.125, 0.875, 0.2199], ["Si", 0.375, 0.625, 0.2199], ["Si", 0.625, 0.375, 0.2199], ["Si", 0.875, 0.125, 0.2199], ["Si", 0.625, 0.875, 0.2199], ["Si", 0.875, 0.625, 0.2199], ["Si", 0.0, 0.25, 0.1759], ["Si", 0.25, 0.0, 0.1759], ["Si", 0.0, 0.75, 0.1759], ["Si", 0.25, 0.5, 0.1759], ["Si", 0.5, 0.25, 0.1759], ["Si", 0.75, 0.0, 0.1759], ["Si", 0.5, 0.75, 0.1759], ["Si", 0.75, 0.5, 0.1759], ["Si", 0.125, 0.125, 0.1319], ["Si", 0.375, 0.375, 0.1319], ["Si", 0.125, 0.625, 0.1319], ["Si", 0.375, 0.875, 0.1319], ["Si", 0.625, 0.125, 0.1319], ["Si", 0.875, 0.375, 0.1319], ["Si", 0.625, 0.625, 0.1319], ["Si", 0.875, 0.875, 0.1319], ["Si", 0.9992, 0.9985, 0.0882], ["Si", 0.2507, 0.2531, 0.0864], ["Si", 0.9976, 0.5004, 0.0851], ["Si", 0.2507, 0.7488, 0.0877], ["Si", 0.4939, 0.0054, 0.0884], ["Si", 0.7546, 0.2492, 0.0882], ["Si", 0.497, 0.4991, 0.088], ["Si", 0.752, 0.7498, 0.0872], ["Si", 0.1222, 0.3712, 0.0402], ["Si", 0.378, 0.1324, 0.041], ["Si", 0.1277, 0.8774, 0.0447], ["Si", 0.3685, 0.6184, 0.0422], ["Si", 0.6286, 0.3763, 0.0465], ["Si", 0.8766, 0.122, 0.0431], ["Si", 0.6211, 0.88, 0.0473], ["Si", 0.8759, 0.6304, 0.0388], ["Si", 0.0221, 0.2185, 0.9979], ["Si", 0.2339, 0.0182, 0.0009], ["Si", 0.0273, 0.7403, 0.9981], ["Si", 0.222, 0.5177, 0.9956], ["Si", 0.5326, 0.2365, 0.9996], ["Si", 0.7258, 0.0181, 0.0028], ["Si", 0.5145, 0.7363, 0.0062], ["Si", 0.7195, 0.5238, 0.0008], ["O", 0.3945, 0.3629, 0.5645], ["Al", 0.7889, 0.3824, 0.8532], ["Al", 0.7724, 0.6213, 0.7781], ["O", 0.2615, 0.3172, 0.7756], ["Al", 0.1004, 0.6114, 0.5121], ["Al", 0.9754, 0.2658, 0.8977], ["Al", 0.2646, 0.4516, 0.573], ["O", 0.6337, 0.7371, 0.6102], ["O", 0.4304, 0.7099, 0.7621], ["O", 0.8163, 0.3003, 0.4849], ["O", 0.9639, 0.2628, 0.9527], ["O", 0.2899, 0.9562, 0.9575], ["Zr", 0.5823, 0.41, 0.5708], ["O", 0.2454, 0.0878, 0.647], ["O", 0.905, 0.8985, 0.4581], ["O", 0.4077, 0.4592, 0.4683], ["Al", 0.2792, 0.2401, 0.5469], ["O", 0.1039, 0.7693, 0.7144], ["Al", 0.5849, 0.4238, 0.9285], ["O", 0.2363, 0.515, 0.6235], ["O", 0.2152, 0.1098, 0.8169], ["Al", 0.4019, 0.9091, 0.9216], ["Al", 0.9374, 0.37, 0.7284], ["Al", 0.3826, 0.5844, 0.5025], ["O", 0.8716, 0.6271, 0.7314], ["O", 0.1594, 0.4345, 0.8404], ["Al", 0.6993, 0.145, 0.6431], ["Al", 0.5899, 0.6347, 0.6504], ["Al", 0.4613, 0.5491, 0.7799], ["Zr", 0.3655, 0.457, 0.6657], ["O", 0.5707, 0.2508, 0.7395], ["O", 0.1266, 0.6307, 0.4537], ["O", 0.2039, 0.6061, 0.7527], ["O", 0.4624, 0.8984, 0.6385], ["O", 0.8238, 0.5284, 0.8212], ["O", 0.9816, 0.5048, 0.4907], ["Al", 0.5184, 0.1233, 0.5774], ["O", 0.6506, 0.7341, 0.6985], ["O", 0.0664, 0.7108, 0.5516], ["O", 0.5027, 0.3087, 0.9546], ["O", 0.7381, 0.5561, 0.6568], ["O", 0.3583, 0.3273, 0.8627], ["Al", 0.6549, 0.3775, 0.7653], ["Zr", 0.2934, 0.5107, 0.884], ["O", 0.1252, 0.6297, 0.9887], ["O", 0.2727, 0.8795, 0.5546], ["O", 0.7733, 0.9833, 0.8481], ["O", 0.1695, 0.3223, 0.5799], ["O", 0.0293, 0.4702, 0.7603], ["Al", 0.034, 0.6472, 0.7462], ["O", 0.7738, 0.9454, 0.9597], ["O", 0.3507, 0.021, 0.8788], ["O", 0.0258, 0.89, 0.6136], ["Zr", 0.0388, 0.4647, 0.623], ["Al", 0.6571, 0.116, 0.7366], ["Al", 0.1917, 0.0574, 0.8717], ["O", 0.2071, 0.766, 0.6318], ["O", 0.9883, 0.0608, 0.6795], ["O", 0.6326, 0.3771, 0.8758], ["O", 0.7184, 0.2998, 0.6294], ["O", 0.5707, 0.1479, 0.8365], ["O", 0.7238, 0.4633, 0.9526], ["O", 0.7387, 0.7843, 0.7836], ["Al", 0.5138, 0.303, 0.8463], ["Al", 0.4966, 0.0089, 0.8523], ["Al", 0.8163, 0.684, 0.6812], ["O", 0.628, 0.1241, 0.9868], ["Al", 0.3757, 0.7735, 0.8231], ["O", 0.097, 0.0931, 0.4555], ["O", 0.5114, 0.5852, 0.538], ["O", 0.5996, 0.5975, 0.4552], ["O", 0.9383, 0.3799, 0.6694], ["Al", 0.9116, 0.0877, 0.7316], ["O", 0.8882, 0.8265, 0.6749], ["O", 0.0056, 0.9834, 0.7722], ["O", 0.5377, 0.1231, 0.6357], ["O", 0.2352, 0.0649, 0.7316], ["O", 0.1768, 0.3855, 0.6927], ["O", 0.2496, 0.4791, 0.9445], ["O", 0.1213, 0.2096, 0.8786], ["Zr", 0.5734, 0.8244, 0.7492], ["O", 0.3296, 0.7228, 0.4793], ["O", 0.7389, 0.3009, 0.8052], ["O", 0.3663, 0.2437, 0.6957], ["O", 0.8428, 0.2168, 0.8681], ["O", 0.7504, 0.7434, 0.4963], ["O", 0.1284, 0.1167, 0.9847], ["O", 0.444, 0.9776, 0.4827], ["Al", 0.9051, 0.9586, 0.6428], ["O", 0.6276, 0.5469, 0.7681], ["Al", 0.7484, 0.1417, 0.8289], ["O", 0.4723, 0.5365, 0.9114], ["O", 0.3852, 0.7744, 0.8827], ["O", 0.4947, 0.8899, 0.8125], ["Al", 0.6517, 0.6205, 0.5075], ["O", 0.2474, 0.8484, 0.7907], ["O", 0.4253, 0.6425, 0.6653], ["O", 0.3953, 0.468, 0.7315], ["O", 0.4971, 0.3815, 0.7957], ["O", 0.3672, 0.1128, 0.5584], ["O", 0.9356, 0.4196, 0.8792], ["O", 0.5463, 0.9674, 0.5627], ["Al", 0.3939, 0.9597, 0.535], ["Zr", 0.394, 0.0415, 0.6785], ["Al", 0.1736, 0.9967, 0.7791], ["O", 0.1214, 0.6512, 0.8799], ["O", 0.6172, 0.6342, 0.9912], ["Al", 0.4116, 0.3042, 0.7478], ["O", 0.9984, 0.225, 0.7385], ["O", 0.9893, 0.7067, 0.7979], ["O", 0.6575, 0.7182, 0.8945], ["O", 0.988, 0.624, 0.6506], ["Al", 0.2593, 0.7602, 0.741], ["O", 0.7741, 0.3841, 0.7247], ["O", 0.604, 0.2411, 0.5559], ["O", 0.098, 0.9292, 0.8713], ["Al", 0.0478, 0.795, 0.8971], ["O", 0.3805, 0.6007, 0.8279], ["O", 0.0015, 0.7974, 0.9504], ["O", 0.5268, 0.4667, 0.6329], ["O", 0.7505, 0.9964, 0.6221], ["Zr", 0.1553, 0.1815, 0.6917], ["O", 0.4713, 0.7845, 0.9569], ["O", 0.6313, 0.1332, 0.46], ["Al", 0.6082, 0.892, 0.6081], ["Al", 0.5094, 0.6923, 0.9104], ["Al", 0.866, 0.417, 0.5209], ["Al", 0.2194, 0.2765, 0.8325], ["Zr", 0.8928, 0.8742, 0.8119], ["O", 0.5594, 0.9522, 0.9011], ["O", 0.7649, 0.1255, 0.6952], ["Zr", 0.0129, 0.5498, 0.8407], ["O", 0.8985, 0.7916, 0.8707], ["O", 0.5506, 0.9984, 0.727], ["O", 0.2406, 0.2459, 0.4937], ["Zr", 0.7373, 0.8752, 0.903], ["O", 0.7243, 0.4912, 0.5337], ["O", 0.3404, 0.8564, 0.7038], ["O", 0.7794, 0.0771, 0.773], ["Al", 0.1935, 0.4445, 0.7476], ["Al", 0.7742, 0.4027, 0.6664], ["Al", 0.3544, 0.7834, 0.6525], ["O", 0.2405, 0.5431, 0.529], ["Al", 0.0553, 0.7747, 0.6586], ["Al", 0.1457, 0.823, 0.58], ["O", 0.9394, 0.4322, 0.5728]]}, "definitions": "The barrier for holes is the channel's valence edge less the insulator's, and that for electrons is the insulator's conduction edge less the channel's. By our own rule, the glass's valence edge passes over one filled level for every 20 anions, which in oxides usually puts it 0.2 to 0.7 eV under the highest, and with nitrogen can put it further. Its conduction edge passes over up to as many empty levels that are spread over fewer than ten atoms.", "run_times": ["r²SCAN and HSE06 on the channel's crystal in our DFT code (8 atoms): 26 s on 16 vCPUs (Intel Xeon).", "melt, quench and vibrations of the glass with PET-MAD, 6 runs (117 atoms): 1,742 to 2,036 s each on 4 vCPUs (AMD EPYC).", "r²SCAN relaxation of the glass in our DFT code, 6 runs (117 atoms): 76 to 155 s each on 16 vCPUs (AMD EPYC).", "levels of the glass in our DFT code, once with HSE06 and twice with dielectric-dependent PBE0, 6 runs (117 atoms): 183 to 351 s each on 16 vCPUs (AMD EPYC, Intel Xeon).", "melt and quench of the insulator on the channel with PET-MAD, 10 runs (234 atoms): 627 to 1,438 s each on 16 vCPUs (AMD EPYC, Intel Xeon).", "r²SCAN relaxation of the stack in our DFT code, 10 runs (234 atoms): 113 to 273 s each on 16 vCPUs (AMD EPYC, Intel Xeon)."]}